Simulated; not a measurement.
{"material": "amorphous Sb₃₉Ge₂₂Te₃₉", "family": "selector and phase-change alloys", "design": {"base": "Ge", "second": "Te", "second_percent": 39, "third": "Sb", "third_percent": 39, "fourth": null, "fourth_percent": 0}, "nominal_atomic_percent": {"Ge": 22.0, "Sb": 39.0, "Te": 39.0}, "method": "One cell of this glass, which learned potentials quenched from the melt and DFT then relaxed. One cell's values scatter about the glass's. The melts were cooled under a load, which was chosen to bring six trial glasses near their measured densities. So fast a quench leaves more disorder than a real glass has, and the composition may really crystallise or unmix. VASP then calculated the cells in r²SCAN+rVV10 at one k-point, without spin. A cell counts as relaxed if no force is over 0.15 eV/Å. A learned potential proposes how the ions follow a strain or a field, and directions in which it slides are pinned. That can leave one cell's modulus a fifth too high. The moduli are Voigt's averages, an upper bound. Neighbours are counted within 0.4 Å of the sum of their covalent radii but not across four-membered rings, and their means are over the atoms. The mean bond length averages each kind of bond's median. The formation energy is from the elements' crystals and molecules, whose runs had their own cutoff and k-meshes, with no correction. The electrons' responses are plain r²SCAN's. The spectrum is of independent electrons on a finer mesh, with the empty bands raised by HSE06's shift. Tauc's line is fitted where α is 100,000 to 400,000 per cm. The index is at 1550 nm, from that spectrum alone. The index leaves out the defects' absorption, below the Tauc gap or under 0.25 eV in r²SCAN. A nearly gapless cell's index can be a fifth from the others'.", "check_against_measurements": {"summary": "Against measurements on chalcogenide films and glasses, this method's mean error, and its root-mean-square error in a change, were: density 3% low and 4% (32 cases, and 1 with no value); Young's modulus 14% low and 20% (32 cases); index 7% high and 11% (18 cases); dielectric constant κ 4% high and 24% (8 cases, and 2 with no value); Tauc gap 22% low and 29% (27 cases). Over amorphous materials of all sorts, they were 1% high and 2% for 50 bond lengths, and 1% high and 13% for 53 coordination numbers. Between like materials the Tauc gap did no better than predicting no change. There were too few cases to judge dielectric constant κ. No formation energy or thermal conductivity was compared.", "properties": {"density": {"bar": "met", "least_change_taken_as_resolved": "10%"}, "Young's modulus": {"bar": "missed, with an error in a change of 20%, against a bar of 13% and 44% for predicting no change", "least_change_taken_as_resolved": "22%"}, "refractive index": {"bar": "missed, with an error in a change of 11%, against a bar of 3.5% and 22% for predicting no change", "least_change_taken_as_resolved": "13%"}, "mean bond length": {"bar": "missed, with an error in a change of 2.7% among films, against a bar of 2% and 22% for predicting no change", "least_change_taken_as_resolved": "4%"}, "mean coordination number": {"bar": "missed, with an error in a change of 13% (15% among films), against a bar of 10% and 69% for predicting no change", "least_change_taken_as_resolved": "17%"}}, "failed": {"Tauc gap, between like materials": "an error in a change of 29%, against a bar of 9% and 24% for predicting no change"}}, "atoms_in_the_cell": {"Ge": 22, "Sb": 38, "Te": 38}, "density_g_per_cm3": 5.865, "youngs_modulus_gpa": 27.267, "mean_coordination": 3.0, "mean_bond_length_angstrom": 2.796, "formation_energy_ev_per_atom": 0.068, "bulk_modulus_gpa": 21.204, "shear_modulus_gpa": 10.604, "failures": [], "structure_from_the_learned_potential": {"cubic_cell_side_angstrom": 14.552, "positions_angstrom": {"Ge": [[1.614, 6.455, 3.255], [0.168, 4.455, 3.199], [4.33, 7.663, 11.597], [8.933, 7.148, 0.82], [2.378, 6.548, 5.586], [0.739, 14.175, 6.928], [3.537, 12.655, 5.995], [12.328, 13.088, 12.675], [7.055, 11.468, 4.745], [3.237, 5.505, 1.608], [9.073, 5.921, 3.039], [12.235, 0.049, 0.256], [3.874, 8.583, 5.853], [1.423, 2.612, 4.376], [11.599, 5.653, 10.37], [14.28, 4.275, 0.764], [4.341, 9.621, 9.978], [8.542, 12.883, 13.231], [13.669, 13.636, 8.745], [13.733, 2.221, 12.168], [12.186, 2.21, 5.765], [10.722, 11.102, 9.901]], "Sb": [[12.486, 7.896, 3.477], [10.578, 3.762, 2.497], [5.925, 8.407, 3.295], [10.859, 12.888, 3.326], [2.103, 8.963, 12.598], [13.83, 6.142, 11.658], [4.713, 3.577, 13.035], [7.017, 1.809, 12.952], [4.184, 1.921, 9.121], [13.345, 10.965, 9.285], [4.698, 11.099, 3.341], [3.13, 9.783, 0.677], [6.547, 2.642, 2.361], [1.24, 10.118, 4.661], [5.49, 12.62, 12.194], [11.738, 4.799, 14.503], [10.44, 9.176, 11.808], [9.456, 5.362, 11.899], [14.501, 12.871, 4.251], [8.415, 2.938, 10.668], [7.809, 0.032, 6.997], [7.691, 8.822, 5.764], [3.868, 2.883, 1.234], [8.216, 9.593, 1.756], [9.253, 4.586, 7.222], [6.376, 4.635, 6.967], [0.755, 7.719, 9.645], [1.729, 0.226, 2.851], [9.848, 6.856, 5.457], [0.563, 8.714, 2.242], [6.311, 12.467, 1.366], [8.348, 6.737, 9.602], [12.436, 4.918, 4.414], [7.585, 8.515, 11.717], [11.83, 12.092, 6.108], [13.497, 9.086, 6.071], [0.206, 3.795, 10.292], [4.381, 14.108, 14.5]], "Te": [[0.462, 1.908, 14.474], [13.574, 10.794, 12.129], [6.639, 5.138, 3.731], [9.346, 2.43, 5.419], [5.751, 1.818, 6.365], [8.063, 13.959, 4.198], [12.625, 0.849, 3.475], [9.553, 14.359, 0.721], [14.323, 14.358, 11.267], [6.246, 0.28, 10.095], [6.105, 4.467, 9.93], [1.542, 5.811, 14.143], [11.062, 7.721, 8.859], [2.893, 13.92, 8.445], [2.759, 9.95, 7.875], [3.409, 4.122, 5.437], [10.178, 10.936, 14.059], [13.208, 11.915, 1.803], [0.409, 2.256, 6.816], [2.045, 12.599, 0.436], [12.206, 3.564, 8.933], [11.499, 0.037, 7.557], [11.578, 7.649, 0.571], [4.242, 14.44, 3.968], [5.966, 12.244, 7.05], [6.841, 10.591, 9.956], [7.861, 3.874, 0.197], [0.049, 6.532, 6.991], [5.819, 7.635, 7.539], [5.824, 10.365, 14.06], [2.998, 6.054, 9.889], [9.533, 11.016, 7.545], [2.885, 1.874, 11.76], [10.224, 13.505, 11.024], [4.976, 7.175, 0.648], [2.896, 11.464, 11.341], [10.19, 9.916, 3.776], [11.272, 2.032, 12.974]]}}, "structure_relaxed_by_dft": {"cubic_cell_side_angstrom": 14.636, "positions_angstrom": {"Ge": [[1.608, 6.483, 3.314], [0.257, 4.411, 3.272], [4.386, 7.611, 11.673], [8.976, 7.214, 0.977], [2.346, 6.739, 5.663], [0.699, 14.11, 6.833], [3.502, 12.589, 6.171], [12.396, 13.071, 12.769], [7.189, 11.525, 4.732], [3.256, 5.562, 1.674], [9.184, 5.954, 3.187], [12.241, 0.273, 0.078], [3.849, 8.758, 5.96], [1.763, 2.62, 4.298], [11.717, 5.595, 10.427], [14.405, 4.35, 0.821], [4.416, 9.641, 10.063], [8.65, 13.041, 13.294], [13.73, 13.855, 8.745], [13.843, 2.221, 12.134], [12.2, 2.102, 5.732], [10.74, 11.24, 9.927]], "Sb": [[12.639, 7.866, 3.492], [10.719, 3.819, 2.494], [6.109, 8.534, 3.398], [10.855, 13.075, 3.103], [2.242, 8.99, 12.746], [13.929, 6.12, 11.772], [4.734, 3.679, 13.2], [7.01, 1.859, 13.025], [4.116, 1.929, 9.281], [13.302, 11.198, 9.086], [4.737, 11.385, 3.365], [3.365, 9.582, 0.729], [6.622, 2.758, 2.28], [1.237, 10.055, 4.649], [5.576, 12.678, 12.328], [11.884, 4.893, 14.609], [10.592, 9.314, 11.881], [9.479, 5.327, 11.873], [14.473, 12.617, 4.148], [8.434, 2.886, 10.7], [7.79, 0.157, 6.923], [7.689, 8.613, 5.902], [3.884, 2.958, 1.314], [8.426, 9.696, 2.006], [9.254, 4.438, 7.437], [6.382, 4.574, 7.033], [0.703, 7.894, 9.845], [1.598, 14.421, 2.673], [9.933, 6.75, 5.724], [0.632, 8.686, 2.18], [6.41, 12.632, 1.37], [8.49, 6.882, 9.64], [12.544, 4.89, 4.442], [7.737, 8.681, 11.764], [11.655, 12.256, 6.154], [13.525, 9.129, 6.1], [0.279, 3.818, 10.295], [4.475, 14.282, 14.557]], "Te": [[0.336, 1.94, 14.535], [13.703, 10.871, 11.917], [6.673, 5.193, 3.773], [9.322, 2.47, 5.431], [5.627, 1.826, 6.37], [8.091, 14.14, 4.164], [12.556, 0.722, 3.416], [9.549, 0.006, 0.681], [14.47, 14.432, 11.294], [6.098, 0.142, 10.205], [6.053, 4.326, 9.955], [1.646, 5.812, 14.211], [11.208, 7.743, 8.963], [2.798, 13.96, 8.476], [2.717, 10.035, 8.035], [3.29, 4.334, 5.823], [10.307, 11.101, 14.091], [13.224, 11.896, 1.665], [0.33, 2.082, 6.582], [2.087, 12.786, 0.354], [12.333, 3.575, 8.908], [11.473, 0.114, 7.596], [11.646, 7.676, 0.601], [4.099, 14.331, 4.0], [6.015, 12.352, 7.046], [6.906, 10.696, 9.959], [7.852, 4.088, 0.101], [0.067, 6.754, 7.159], [5.748, 7.585, 7.671], [6.072, 10.39, 14.274], [2.936, 6.183, 9.912], [9.451, 11.134, 7.628], [2.821, 2.05, 11.905], [10.311, 13.622, 11.085], [5.075, 7.223, 0.767], [3.016, 11.543, 11.489], [10.481, 9.689, 4.038], [11.329, 2.108, 12.821]]}}, "run_times": ["melt and quench on a learned NEP in LAMMPS, and an anneal on PET-MAD-S 1.6, 6 runs (98 to 102 atoms): 1,217 to 1,682 s each on 4 vCPUs (AMD EPYC).", "r²SCAN+rVV10 relaxation in VASP, 6 runs (98 to 102 atoms): 590 to 1,176 s each on 16 vCPUs (AMD EPYC, Intel Xeon).", "r²SCAN response to a field in VASP, 2 runs (98 to 102 atoms): 1,984 to 3,101 s each on 16 vCPUs (Intel Xeon).", "r²SCAN+rVV10 elastic constants in VASP, 6 runs (98 to 102 atoms): 835 to 2,023 s each on 16 vCPUs (AMD EPYC, Intel Xeon).", "HSE06 levels in VASP, 4 runs (98 to 102 atoms): 138 to 380 s each on 16 vCPUs (AMD EPYC).", "r²SCAN optical spectrum in VASP, 4 runs (98 to 102 atoms): 411 to 781 s each on 16 vCPUs (AMD EPYC, Intel Xeon).", "r²SCAN+rVV10 force constants in VASP (102 atoms): 785 s on 16 vCPUs (AMD EPYC).", "r²SCAN response to a field in VASP, with no result, 2 runs: 88 to 117 s each on 16 vCPUs (AMD EPYC)."]}